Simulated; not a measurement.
{"formula": "Mg14ZnMnO16", "space_group": "Pmmm", "property": "phonon spectrum", "method": {"name": "harmonic phonons by finite displacements in r²SCAN+U", "program": "The DFT code for the forces and phonopy 4.13 for the interpolation, with our own scripts for the force constants and sums", "known_error": "In our tests of r²SCAN on magnetic insulators, mostly with a U, the highest optical frequency at Γ, without any longitudinal shift, was typically 1% from the measured one and at worst 35% (17 crystals), and the entropy, which lacks the spins' part, up to 22% too low (4)."}, "notes": ["The force constants are from frozen waves at 8 distinct wavevectors, on a superlattice that is at least 8 Å across.", "The LO–TO splitting is from Born charges and ε∞ found by perturbation theory with PBEsol+U, on the crystal as relaxed in PBEsol+U, with a U of 3.9 eV on Mn, so the longitudinal modes and the highest frequency are less sure than the rest.", "The optical frequencies at Γ are without the shift of the longitudinal modes.", "On a superlattice under 10 Å across the displacements may be off by 5% or more, since it has few of the long waves on which they rest.", "The sums over the modes are given whether or not the crystal survives to each temperature, and leave out anharmonicity, thermal expansion and the spins' part.", "But for a few atoms, the crystal's cell is nearly 16 copies of a smaller one.", "The smaller cell's bands and phonon branches are folded into this one's zone, so a gap may be direct, or a state or mode lie at Γ, only by that folding.", "An instability between the calculated wavevectors could be missed, as could a weak one to a uniform strain.", "The Debye temperature is that of a Debye spectrum with the same mean frequency, and can lie far from the usual one, which rests on the sound waves.", "The dispersion's lines are in the reciprocal axes of the conventional cell, and run from Γ up to the wave that doubles the primitive cell. A point with * is interpolated, which is least sure for the lowest branches, and can make a real mode imaginary. At ζ = 0 the longitudinal modes have their shift for that direction. On a superlattice under 10 Å across, a low mode with * can be off by half or more, as one was in our test of HfVGe. Only the lowest and the highest modes are listed, and … stands for the rest.", "Wavevectors q are in the reciprocal axes of the conventional cell.", "The remaining notes are on the crystal's structure and ground state.", "In our tests on oxides of divalent Mn or Ni, the gap in r²SCAN with a U was mostly too narrow, by up to 1.8 eV.", "r²SCAN+U can choose the wrong magnetic order, or give one to a crystal that really has none."], "structure": {"cell": {"a": 4.229, "b": 8.45, "c": 8.464}, "sites": [["Mg", "1a", 0, 0, 0], ["Mg", "1e", 0, 0.5, 0], ["Mg", "2o", 0.5, 0.2497, 0], ["Mg", "2p", 0.5, 0.2475, 0.5], ["Mg", "2s", 0.5, 0, 0.2498], ["Mg", "2t", 0.5, 0.5, 0.2479], ["Mg", "4u", 0, 0.2487, 0.2488], ["Zn", "1c", 0, 0, 0.5], ["Mn", "1g", 0, 0.5, 0.5], ["O", "1b", 0.5, 0, 0], ["O", "1d", 0.5, 0, 0.5], ["O", "1f", 0.5, 0.5, 0], ["O", "1h", 0.5, 0.5, 0.5], ["O", "2m", 0, 0.2494, 0], ["O", "2n", 0, 0.2448, 0.5], ["O", "2q", 0, 0, 0.245], ["O", "2r", 0, 0.5, 0.2426], ["O", "4v", 0.5, 0.25, 0.2508]], "relaxed_in": "r²SCAN+U (U = 1.7 eV on Mn)", "starting_structure": "a calculated one from the Materials Project"}, "values": {"has_imaginary_modes": false, "highest_frequency_cm-1": 693, "optical_frequencies_at_gamma_cm-1": [153, 157, 171, 177, 205, 214, 214, 214, 214, 214, 242, 252, 256, 257, 258, 262, 285, 285, 285, 290, 311, 314, 314, 316, 320, 320, 323, 324, 326, 336, 337, 339, 342, 353, 354, 357, 357, 368, 370, 370, 370, 372, 376, 383, 383, 389, 391, 394, 398, 403, 404, 404, 405, 407, 409, 410, 410, 411, 412, 413, 420, 422, 428, 434, 439, 440, 442, 444, 445, 445, 448, 450, 452, 466, 485, 488, 489, 489, 492, 494, 500, 508, 537, 541, 543, 560, 573, 581, 600, 601, 608, 625, 628], "highest_longitudinal_frequency_at_gamma_cm-1": 686, "frequencies_at_zone_boundary_cm-1": {"q = (0, 0, 1/2)": [107, 107, 118, 118, 145, 169, 170, 171, 202, 216, 217, 222, 225, 232, 250, 252, 253, 257, 270, 272, 273, 291, 292, 297, 298, 309, 309, 315, 320, 320, 324, 333, 336, 347, 355, 357, 358, 360, 360, 361, 371, 372, 376, 382, 384, 386, 388, 391, 391, 395, 397, 398, 399, 404, 404, 404, 405, 408, 410, 411, 411, 412, 414, 418, 425, 428, 429, 429, 430, 443, 447, 448, 450, 453, 458, 463, 473, 478, 481, 493, 511, 511, 519, 528, 528, 531, 532, 534, 540, 570, 590, 619, 619, 632, 660, 693], "q = (0, 1/2, 0)": [108, 109, 114, 114, 158, 167, 177, 181, 198, 199, 203, 205, 236, 236, 252, 255, 261, 261, 263, 266, 278, 285, 299, 300, 302, 307, 307, 311, 312, 313, 333, 339, 341, 346, 346, 350, 357, 358, 366, 367, 369, 377, 380, 381, 382, 386, 386, 387, 390, 394, 397, 397, 397, 398, 398, 404, 407, 410, 413, 414, 415, 416, 417, 418, 419, 422, 428, 431, 434, 444, 446, 447, 448, 449, 457, 469, 475, 476, 476, 498, 514, 515, 523, 526, 527, 529, 532, 532, 552, 560, 605, 608, 621, 630, 668, 676], "q = (0, 1/2, 1/2)": [127, 133, 133, 136, 137, 149, 173, 175, 190, 210, 215, 220, 224, 244, 252, 255, 261, 262, 282, 284, 285, 286, 289, 289, 290, 295, 296, 300, 302, 303, 306, 308, 347, 349, 350, 353, 364, 367, 370, 371, 374, 385, 387, 389, 389, 391, 392, 392, 393, 394, 394, 395, 396, 399, 400, 400, 401, 409, 409, 413, 414, 416, 418, 421, 424, 425, 428, 429, 431, 434, 436, 437, 443, 444, 453, 468, 473, 484, 488, 500, 508, 518, 518, 522, 530, 533, 536, 549, 554, 558, 562, 570, 662, 668, 669, 677], "q = (1/2, 0, 0)": [148, 165, 179, 182, 198, 214, 214, 225, 240, 253, 255, 257, 257, 258, 261, 262, 266, 266, 267, 268, 270, 290, 306, 311, 312, 314, 314, 317, 318, 323, 324, 326, 334, 337, 342, 342, 345, 348, 348, 349, 351, 353, 354, 356, 358, 358, 359, 359, 368, 370, 372, 383, 385, 387, 390, 393, 397, 400, 408, 411, 412, 412, 413, 419, 426, 437, 440, 444, 445, 446, 450, 451, 461, 470, 486, 490, 493, 502, 507, 508, 520, 543, 556, 561, 564, 564, 572, 576, 576, 580, 582, 585, 595, 606, 611, 629], "q = (1/2, 0, 1/2)": [149, 172, 180, 182, 198, 215, 221, 223, 249, 253, 254, 257, 260, 261, 262, 262, 263, 263, 268, 276, 277, 281, 281, 282, 286, 291, 296, 299, 315, 332, 333, 334, 343, 346, 347, 348, 351, 354, 357, 359, 359, 360, 361, 362, 366, 368, 369, 378, 380, 382, 386, 391, 392, 394, 396, 396, 397, 399, 404, 407, 410, 414, 415, 420, 420, 421, 424, 437, 438, 449, 452, 470, 471, 472, 477, 480, 482, 483, 485, 490, 511, 512, 521, 540, 570, 570, 578, 584, 584, 588, 590, 590, 612, 618, 618, 638], "q = (1/2, 1/2, 1/2)": [149, 178, 180, 181, 183, 220, 234, 235, 236, 237, 241, 244, 244, 248, 249, 250, 265, 266, 269, 273, 274, 275, 286, 286, 299, 304, 305, 311, 319, 322, 323, 325, 345, 361, 362, 365, 366, 369, 370, 372, 373, 374, 374, 377, 379, 379, 381, 382, 382, 383, 383, 384, 386, 392, 393, 396, 398, 402, 404, 407, 409, 409, 411, 417, 420, 423, 423, 423, 429, 434, 436, 458, 460, 462, 462, 465, 466, 468, 479, 481, 532, 533, 536, 537, 543, 544, 551, 562, 595, 598, 616, 620, 620, 622, 623, 641], "q = (1/2, 1/2, 0)": [150, 178, 181, 183, 183, 213, 230, 236, 245, 245, 251, 254, 258, 260, 261, 262, 262, 266, 274, 276, 276, 278, 285, 285, 290, 290, 292, 295, 331, 333, 335, 337, 339, 345, 349, 351, 352, 352, 352, 353, 355, 357, 359, 364, 367, 376, 379, 380, 383, 383, 385, 386, 391, 392, 392, 394, 397, 400, 401, 402, 404, 413, 414, 414, 415, 419, 424, 429, 456, 459, 461, 466, 471, 472, 473, 475, 477, 482, 482, 499, 516, 521, 522, 530, 565, 570, 575, 579, 584, 585, 596, 610, 611, 612, 619, 631]}, "dispersion_cm-1": {"(ζ, 0, 0)": {"ζ = 0": [0, 0, 0, 153, 158, 171, 177, 205, 214, 214, 214, 214, 214, 242, 253, 256, 257, "…", 601, 608, 625, 628, 675], "ζ = 1/4*": [110, 111, 155, 159, 179, 191, 198, 199, 202, 229, 233, 241, 253, 253, 261, "…", 601, 606, 619, 627, 660], "ζ = 1/2": [148, 165, 179, 182, 198, 214, 214, 225, 240, 253, 255, 257, 257, 258, 261, "…", 585, 595, 606, 611, 629]}, "(0, ζ, 0)": {"ζ = 0": [0, 0, 0, 153, 157, 172, 177, 205, 214, 214, 214, 214, 214, 242, 252, 256, 257, "…", 601, 607, 625, 628, 675], "ζ = 1/4*": [59, 59, 85, 145, 148, 176, 179, 187, 204, 208, 209, 225, 225, 243, 247, "…", 604, 613, 629, 651, 676], "ζ = 1/2": [108, 109, 114, 114, 158, 167, 177, 181, 198, 199, 203, 205, 236, 237, 252, "…", 607, 621, 630, 668, 676]}, "(0, 0, ζ)": {"ζ = 0": [0, 0, 0, 154, 157, 171, 177, 208, 214, 214, 214, 214, 214, 242, 252, 256, 257, "…", 600, 608, 625, 628, 686], "ζ = 1/4*": [59, 59, 84, 151, 154, 156, 169, 205, 207, 214, 215, 220, 225, 233, 253, "…", 612, 614, 628, 647, 690], "ζ = 1/2": [106, 107, 118, 118, 145, 169, 170, 171, 202, 216, 217, 222, 225, 232, 250, "…", 619, 619, 632, 660, 693]}}, "density_of_states": {"bin_width_cm-1": 40, "percent_of_modes": [0, 0, 1, 3, 4, 5, 9, 9, 9, 17, 17, 8, 4, 6, 4, 3, 2, 0]}, "mean_frequency_cm-1": 382, "mean_frequency_by_element_cm-1": {"Mg": 343, "Zn": 189, "Mn": 228, "O": 437}, "debye_temperature_of_the_mean_frequency_K": 732, "widest_gap_cm-1": 0, "zero_point_energy_meV_per_atom": 71.0, "vibrational_free_energy_meV_per_atom": {"50 K": 71, "100 K": 71, "200 K": 66, "298 K": 54, "600 K": -17, "1000 K": -167}, "vibrational_entropy_J_per_K_mol_atoms": {"50 K": 0.2, "100 K": 1.7, "200 K": 8.1, "298 K": 14.6, "600 K": 29.6, "1000 K": 41.7}, "isochoric_heat_capacity_J_per_K_mol_atoms": {"50 K": 0.7, "100 K": 4.7, "200 K": 14.0, "298 K": 18.8, "600 K": 23.1, "1000 K": 24.3}, "isochoric_specific_heat_at_298_K_J_per_g_K": 0.838, "mean_on_site_force_constant_N_per_m": {"Mg": 184, "Zn": 162, "Mn": 196, "O": 191}, "rms_displacement_along_one_axis_at_298_K_Å": {"Mg": 0.064, "Zn": 0.066, "Mn": 0.062, "O": 0.064}, "rms_displacement_along_one_axis_at_0_K_Å": {"Mg": 0.047, "Zn": 0.039, "Mn": 0.039, "O": 0.051}, "rms_displacement_by_axis_at_298_K_Å": {"Mg": {"a": 0.065, "b": 0.064, "c": 0.064}, "Zn": {"a": 0.066, "b": 0.061, "c": 0.072}, "Mn": {"a": 0.059, "b": 0.062, "c": 0.064}, "O": {"a": 0.064, "b": 0.064, "c": 0.064}}}, "ground_state": {"method": "r²SCAN+U", "program": "dft", "energy_above_hull_meV_per_atom": 13, "magnetic_order": "antiferromagnetic"}, "notes_on_the_results": {"notes": ["The zone's boundary is listed only where a wave doubles the cell. The softest mode there has 31% of its kinetic energy on Zn, 29% on Mg, 23% on O and 17% on Mn, and moves the atoms mostly along a. Zn moves furthest.", "The spectrum has no gap wider than 6 cm⁻¹.", "The forces are those of its calculated antiferromagnetic order at 0 K."]}, "run_times": {"this_property": ["r²SCAN+U single point, 145 runs (spin-polarised): from 24 s (64 atoms, 32 k-points) to 3.2 min (128 atoms, 16 k-points) on 16 vCPUs, summing to 2.4 h.", "PBEsol+U single point, 2 runs (64 atoms, spin-polarised): 11 s (3×3×3 k-mesh) and 32 s (96 k-points) on 16 vCPUs (AMD EPYC).", "PBEsol+U relaxation (64 atoms, 3×3×3 k-mesh, spin-polarised, 6 steps): 20 s on 16 vCPUs (AMD EPYC).", "PBEsol+U single point with band energies, 2 runs (64 atoms, 96 k-points, spin-polarised): 28 s (bands at 8 k-points) and 55 s (bands at 42 k-points) on 16 vCPUs (AMD EPYC).", "PBEsol+U DFPT permittivity and Born charges with their ground state (64 atoms, 36 k-points, further k-points of its own for the field's response, spin-polarised): 2.5 min on 16 vCPUs (AMD EPYC).", "phonopy, phonon spectrum and thermal properties from given force constants (32 atoms): 8 s on 4 vCPUs (AMD EPYC).", "phonopy, phonon density of states from given force constants (32 atoms): 4 s on 4 vCPUs (AMD EPYC).", "phonopy, phonon dispersion from given force constants (32 atoms): 2 s on 4 vCPUs (AMD EPYC).", "Together these used 41 vCPU-hours."]}}